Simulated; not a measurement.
{"formula": "Sc3Mg2Zr2", "space_group": "Cmmm", "property": "optical response and colour of a metal", "method": {"name": "r²SCAN", "program": "dft", "known_error": "In our tests on 21 metals, its reflectance near 633 nm missed the measured one by 4 percentage points in the median, but by 19 to 28 in copper, TiN and AuAl₂, and in an earlier test by 38 in VN."}, "notes": ["The spectrum is that of independent particles, without local fields or spin–orbit coupling. The free electrons' damping isn't calculated, but taken as 0.1 eV. The transitions between bands are smeared by 0.1 eV, and their lifetimes, which would smooth peaks and dips, are left out.", "A reflectance is a flat surface's at normal incidence, and the colour is that of its mirror reflection in daylight. They and ε are means over polarisations. The film is free-standing and has that mean ε, and the sunlight is AM1.5G. The sphere is far smaller than the wavelength, and a value for a range is a mean over photon energy.", "The lowest plasmon is taken as the first energy at which ε₁ rises through zero with an ε₂ under 2, or under 5 if that zero is sharp. The strongest peak of energy loss can lie far higher. Over 8 eV ε₁ often grazes zero, so the plasmon can be many eV wide, and another zero could have counted. Its energy hasn't been tested against measurement."], "structure": {"cell": {"a": 4.957, "b": 21.402, "c": 3.14}, "sites": [["Sc", "2a", 0, 0, 0], ["Sc", "4i", 0, 0.1498, 0], ["Mg", "4j", 0, 0.427, 0.5], ["Zr", "4j", 0, 0.2778, 0.5]], "relaxed_in": "r²SCAN", "starting_structure": "a calculated one from the Alexandria database"}, "values": {"unscreened_plasma_energy_of_free_electrons_eV": 2.52, "least_unscreened_plasma_energy_over_polarisations_eV": 2.14, "polarisation_of_plasmon_and_onset": "along c", "lowest_plasmon_eV": 13.23, "interband_onset_eV": null, "reflectance_percent": {"450 nm": 57, "550 nm": 56, "633 nm": 57, "650 nm": 57}, "permittivity_at_633_nm": {"ε1": -2.4, "ε2": 21}, "interband_ε2": {"0.5 eV": 69, "0.75 eV": 46, "1 eV": 37, "1.25 eV": 29, "1.5 eV": 27, "2 eV": 20, "3 eV": 13, "5 eV": 5.9}, "plasmonic_quality_−ε1/ε2_at_633_nm": 0.11, "colour_CIELAB": {"L*": 80, "a*": 0, "b*": -1, "C*": 1}, "sunlight_absorbed_by_an_opaque_piece_percent": 41, "daylight_through_a_10_nm_film_percent": 23, "width_of_hyperbolic_range_eV": 0.0, "absorption_of_a_small_sphere_in_water_um2_per_um3": {"400 to 700 nm": 16, "700 to 1350 nm": 5.0}, "mean_interband_ε2_from_800_to_2500_nm": 39}, "ground_state": {"method": "r²SCAN", "program": "dft", "energy_above_hull_meV_per_atom": 46, "magnetic_order": "none"}, "notes_on_the_results": {"notes": ["The free electrons' plasma energy is 2.52 eV (2.7 along a, 2.1 along b and 2.7 along c). The plasmon is given for light polarised along c, where the crystal conducts best. That polarisation's ε₁ first rises through zero at 0.34 eV, but with an ε₂ of 70 that is too damped to count as a plasmon. The lowest zero that is sharp, or has little loss, is the plasmon at 13.23 eV.", "For light polarised along c, the ε₂ of the transitions between bands is already over 1 at 0.3 eV, the lowest energy that is looked at, so no onset is given. A clear window, in which it stays under 1 just above the plasmon, is looked for only where the plasmon lies under 5 eV.", "At 633 nm, depending on the polarisation, it reflects 56% along a, 58% along b and 57% along c, a contrast of 2 points.", "The absorption of a small sphere of it in water has no strong, clear peak between 0.5 and 5 eV, but rises to 89 μm² per μm³ by 5 eV. The sphere's plasmon needs ε₁ near −3.5 and a small ε₂.", "From 0.34 eV to 1.80 eV, ε₁ is negative for one polarisation and positive for another. But to count as hyperbolic it has to be larger in size than ε₂ in both, and no such range is 0.05 eV wide. Within that stretch it comes nearest at 0.68 eV, where ε is −19 + 47i along a, 20 + 57i along b and −2.0 + 46i along c."]}, "run_times": {"this_property": ["r²SCAN single point with independent-particle optics (7 atoms, 378 k-points, 189-point k-mesh for the optics, 112 bands, k·p interpolation between the k-points): 61 s on 4 vCPUs (AMD EPYC)."]}}